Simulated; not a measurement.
{"material": "amorphous SiO₂/largely crystalline HfO₂ with an oxide layer of Nb, at 10.9×10¹⁴ cations/cm²", "family": "thinner and thicker dipole layers between amorphous silica and largely crystalline hafnia", "design": {"dopant": "Nb", "codopant": null, "share": 50, "cations": 12}, "added_cations_1e14_per_cm2": {"Nb": 10.88}, "method": "Learned potentials made this structure. NEP89 quenched the two films, and PET-MAD relaxed them, and then, with every mass set to 25 u, melted the middle of the stack at 5000 K, held it at 3200 K for 4.5 ps, cooled it to 1400 K in 9 ps and then to 100 K, and relaxed it. r²SCAN at 500 eV (PAW, Γ point, dipole correction) then relaxed it for up to 12 steps, towards 0.12 eV/Å. Atoms tagged 0 stayed where the potentials put them, and those tagged 2 moved as one body. The undoped stacks' and crystalline oxides' values were calculated beforehand in the DFT code, with the same PAW files. A threshold shift is the vacuum step of a blank, which is the same stack with a layer of HfO₂, less this stack's. The blank's layer has as many cations as this one. What HSE06 adds to the blank is taken from a blank with eight. No cell was tested for whether bonds still join the silica to the hafnia.", "check_against_measurements": "At this dose the method failed its check. With La, Al and Y, mean shifts from the blank were 0.37 V off, where predicting no shift gives 0.29, though the three came out in the measured order. From the stack with no layer, which wasn't the check's zero, they were 0.20 V off. The measured values were interpolated or scaled from other doses, and the other elements and quantities are unchecked at this one. No measured shift was compared for Nb.", "limits": "There is no silicon channel, gate metal or fixed charge, and the layer was put at the interface by hand. The potentials have no explicit long-range electrostatics. PET-MAD's energies favour large dipoles more than r²SCAN's do, so it probably exaggerates differences between layers. The slab's free faces can set its gap. The melt's height is fixed by an assumed volume for each oxide, which the added thickness mostly repeats.", "note": "This is one small glass. Its step scatters from glass to glass by 0.6 to 1.2 V, depending on the layer, so only the mean of many is a prediction. A state's shares are as the DFT code divides it among the atoms, and another division would give other shares.", "zero_of_the_shifts": "The blank only adds HfO₂ to HfO₂, which should shift nothing, yet its vacuum step lies 0.41 ± 0.05 V from that of the stack with no layer, for an unknown cause. So the zero of these shifts is unsure by about that much, and those from the blank were mostly more negative than the measured ones.", "threshold_shift_of_all_cells_V": {"mean": -0.447, "standard_error": 0.063, "cells": 127, "mean_from_the_stack_with_no_layer": -0.03}, "r2SCAN": {"vacuum_step_hafnia_less_silica_eV": -1.701, "slab_gap_eV": 2.781, "highest_filled_state_shares": {"O": 0.94, "Si": 0.0, "Hf": 0.05, "Nb": 0.01}, "lowest_empty_state_shares": {"O": 0.3, "Si": 0.0, "Hf": 0.02, "Nb": 0.67}, "threshold_shift_V": -0.55, "largest_force_left_eV_per_angstrom": 0.073, "dopants": {"Nb": {"effective_coordination_number": 4.75, "oxygen_bond_angstrom": 1.919, "share_of_its_oxygens_on_Si": 0.25, "share_of_its_oxygens_on_Hf": 0.46}}, "Si_O_Si_bridges": 42, "oxygens_on_one_Si": 12, "O_O_bonds": 0}, "structure_from_the_learned_potentials": {"cell_angstrom": [10.5, 10.5, 31.0], "elements": "O O O O O Si Si Si Si O Si Si O O O O O O O O Si Si O O Si Si O O O O Si O O Si Si O O Si O O Si Si Si Si O Si O O O O O O Si Si O O O Si O O O O O Si O O O O O Si O O Hf O Hf Hf Hf Hf O O O O O O O O O O O Hf O O O O O O O O O O O O O O Hf Hf Hf O O O O O Hf Hf Hf O O O O O Hf Hf Hf Hf Hf Hf O Hf O Hf Hf O O O O O Hf Hf O O Hf O O O Nb O O O O Nb Nb O O O O Nb O O O O O O Nb O O O O O O O O Nb O O Nb O Nb O Nb O Nb O O Nb Nb O", "tags": "011010011110010011100101011000111100001111111011100001110000000000111001221111211121211221222121121212211212212121211212122122221122111121222112111111111111111111111111111111111111111111", "positions_angstrom": [[1.5, 6.109, 8.413], [6.967, 5.752, 17.548], [9.688, 2.559, 11.796], [9.453, 1.032, 5.086], [0.648, 7.246, 12.61], [4.208, 8.184, 6.091], [9.647, 2.476, 5.881], [7.97, 10.469, 10.748], [1.016, 8.249, 11.394], [4.167, 10.24, 10.936], [7.794, 5.259, 9.16], [3.072, 6.487, 8.28], [7.533, 4.379, 7.782], [2.885, 5.838, 12.333], [8.498, 3.562, 5.468], [2.8, 2.696, 7.405], [2.075, 1.534, 9.599], [2.475, 3.99, 10.593], [5.302, 7.993, 11.278], [9.347, 2.106, 7.444], [7.524, 4.675, 6.196], [7.921, 6.537, 13.067], [7.769, 8.031, 7.525], [4.307, 2.175, 10.752], [6.704, 9.218, 7.555], [0.056, 6.729, 8.762], [7.736, 8.869, 10.531], [3.265, 4.152, 5.321], [8.193, 6.123, 5.812], [9.105, 8.671, 5.285], [3.48, 5.221, 10.973], [4.908, 4.558, 11.259], [9.06, 0.508, 9.628], [6.446, 4.584, 11.646], [9.963, 10.041, 5.598], [0.976, 9.902, 5.078], [5.645, 8.907, 6.37], [2.952, 1.328, 8.27], [6.568, 0.773, 10.426], [2.088, 10.221, 14.773], [6.419, 8.007, 10.101], [4.059, 8.904, 11.786], [2.693, 2.406, 10.828], [3.57, 9.584, 14.859], [8.025, 5.941, 14.598], [2.338, 2.895, 5.849], [4.356, 5.349, 17.521], [3.6, 6.341, 9.81], [6.835, 6.553, 9.499], [3.351, 7.867, 7.444], [0.69, 3.065, 5.716], [9.98, 10.101, 7.22], [4.397, 5.188, 5.959], [4.983, 0.834, 10.119], [5.823, 8.928, 8.895], [2.316, 6.712, 17.54], [5.934, 4.643, 5.756], [2.359, 10.478, 5.693], [3.961, 5.355, 7.527], [3.424, 9.337, 5.271], [2.252, 0.192, 7.325], [2.692, 1.472, 5.098], [4.458, 0.77, 8.534], [8.807, 7.499, 6.418], [10.143, 7.243, 7.281], [4.354, 6.725, 5.344], [0.341, 7.781, 9.98], [9.363, 5.707, 9.202], [7.388, 4.259, 10.352], [9.003, 0.622, 8.001], [7.481, 0.161, 7.572], [2.626, 8.313, 11.364], [3.918, 4.973, 25.493], [5.068, 3.222, 25.918], [6.726, 3.928, 18.633], [2.514, 8.566, 21.782], [7.38, 1.635, 21.541], [0.09, 7.056, 20.442], [10.318, 3.232, 25.922], [1.981, 7.756, 20.041], [3.675, 6.244, 21.464], [9.697, 9.423, 14.901], [2.626, 3.229, 25.869], [3.435, 8.186, 15.641], [5.389, 4.973, 24.104], [0.081, 2.318, 19.559], [6.623, 6.352, 22.272], [5.388, 8.475, 24.102], [10.315, 10.23, 25.917], [8.265, 8.881, 21.683], [7.873, 10.229, 25.867], [7.915, 8.479, 23.91], [5.389, 1.476, 24.099], [0.537, 4.292, 13.372], [2.624, 10.226, 25.864], [1.36, 6.705, 22.279], [1.869, 1.827, 12.096], [2.668, 1.481, 23.909], [1.648, 1.101, 17.169], [2.666, 8.48, 23.905], [7.332, 2.378, 19.711], [5.066, 10.225, 25.914], [5.063, 6.723, 25.917], [9.064, 7.354, 16.78], [5.281, 5.002, 21.74], [1.254, 10.231, 24.391], [3.635, 1.497, 21.79], [7.917, 4.977, 23.912], [10.314, 6.728, 25.918], [3.821, 0.008, 18.604], [7.872, 6.732, 25.868], [6.824, 10.266, 22.375], [6.507, 3.225, 24.392], [8.113, 2.178, 16.184], [1.257, 3.232, 24.394], [4.056, 9.675, 21.35], [6.273, 2.467, 17.099], [7.918, 1.481, 23.911], [5.323, 1.303, 20.914], [7.876, 3.229, 25.869], [9.935, 4.158, 18.95], [3.916, 8.474, 25.49], [9.166, 8.478, 25.495], [8.567, 4.94, 21.887], [6.503, 6.725, 24.393], [9.17, 4.978, 25.496], [2.622, 6.73, 25.86], [3.922, 1.475, 25.493], [1.108, 3.78, 17.76], [0.153, 1.584, 21.416], [6.505, 10.226, 24.392], [0.138, 8.48, 24.105], [3.772, 3.542, 21.975], [9.088, 0.354, 21.49], [8.599, 3.647, 17.584], [2.386, 4.635, 19.903], [9.17, 1.48, 25.496], [3.573, 6.216, 19.166], [0.14, 1.484, 24.106], [2.667, 4.975, 23.907], [1.252, 6.729, 24.389], [0.062, 4.944, 20.952], [7.116, 3.574, 12.732], [0.138, 4.979, 24.103], [0.159, 0.993, 12.379], [9.699, 8.726, 20.268], [5.508, 6.512, 15.382], [8.566, 0.196, 12.252], [1.433, 10.243, 22.211], [2.071, 4.825, 21.703], [4.876, 0.957, 17.415], [9.161, 2.913, 21.881], [4.476, 0.157, 15.73], [9.043, 5.595, 12.345], [2.878, 5.237, 14.865], [1.457, 5.798, 13.601], [7.057, 8.702, 15.6], [4.642, 7.931, 19.101], [7.978, 8.122, 13.057], [0.751, 9.053, 17.035], [10.445, 6.168, 18.605], [8.887, 3.307, 14.774], [3.784, 6.326, 16.041], [9.133, 6.906, 21.925], [4.181, 9.265, 13.373], [6.584, 6.059, 12.317], [9.564, 0.98, 16.696], [5.306, 4.901, 19.788], [0.68, 6.572, 15.259], [7.408, 0.833, 14.813], [6.647, 3.488, 22.27], [5.268, 9.538, 19.728], [0.528, 9.758, 11.733], [3.822, 2.544, 18.047], [1.999, 2.348, 18.483], [8.154, 4.865, 19.931], [0.44, 7.214, 16.967], [1.298, 3.151, 22.329], [7.322, 6.802, 16.132], [0.083, 1.165, 14.146], [8.018, 9.644, 14.294], [6.861, 8.769, 20.301], [6.247, 10.493, 18.278], [9.023, 3.798, 13.019], [0.545, 0.082, 15.927], [2.274, 1.598, 20.377]]}, "structure_after_r2SCAN": {"cell_angstrom": [10.5, 10.5, 31.0], "elements": "O O O O O Si Si Si Si O Si Si O O O O O O O O Si Si O O Si Si O O O O Si O O Si Si O O Si O O Si Si Si Si O Si O O O O O O Si Si O O O Si O O O O O Si O O O O O Si O O Hf O Hf Hf Hf Hf O O O O O O O O O O O Hf O O O O O O O O O O O O O O Hf Hf Hf O O O O O Hf Hf Hf O O O O O Hf Hf Hf Hf Hf Hf O Hf O Hf Hf O O O O O Hf Hf O O Hf O O O Nb O O O O Nb Nb O O O O Nb O O O O O O Nb O O O O O O O O Nb O O Nb O Nb O Nb O Nb O O Nb Nb O", "tags": "011010011110010011100101011000111100001111111011100001110000000000111001221111211121211221222121121212211212212121211212122122221122111121222112111111111111111111111111111111111111111111", "positions_angstrom": [[1.5, 6.109, 8.413], [7.215, 5.379, 17.452], [9.753, 2.523, 11.853], [9.453, 1.032, 5.086], [0.745, 7.178, 12.662], [4.208, 8.184, 6.091], [9.647, 2.476, 5.881], [8.008, 10.453, 10.75], [1.063, 8.183, 11.422], [4.22, 10.179, 10.924], [7.823, 5.235, 9.16], [3.072, 6.487, 8.28], [7.533, 4.379, 7.782], [3.034, 5.818, 12.357], [8.498, 3.562, 5.468], [2.8, 2.696, 7.405], [2.093, 1.539, 9.609], [2.534, 3.969, 10.635], [5.346, 7.92, 11.26], [9.347, 2.106, 7.444], [7.524, 4.675, 6.196], [8.038, 6.481, 13.014], [7.769, 8.031, 7.525], [4.335, 2.121, 10.79], [6.704, 9.218, 7.555], [0.06, 6.724, 8.764], [7.764, 8.856, 10.514], [3.265, 4.152, 5.321], [8.193, 6.123, 5.812], [9.105, 8.671, 5.285], [3.564, 5.189, 10.972], [4.996, 4.517, 11.227], [9.087, 0.498, 9.623], [6.523, 4.546, 11.657], [9.963, 10.041, 5.598], [0.976, 9.902, 5.078], [5.645, 8.907, 6.37], [2.952, 1.328, 8.27], [6.598, 0.745, 10.432], [2.253, 10.136, 14.782], [6.456, 7.985, 10.084], [4.111, 8.837, 11.766], [2.728, 2.379, 10.852], [3.712, 9.436, 14.856], [8.214, 5.848, 14.533], [2.338, 2.895, 5.849], [4.544, 5.218, 17.56], [3.619, 6.308, 9.803], [6.87, 6.528, 9.501], [3.351, 7.867, 7.444], [0.69, 3.065, 5.716], [9.98, 10.101, 7.22], [4.397, 5.188, 5.959], [5.01, 0.8, 10.116], [5.835, 8.912, 8.897], [2.513, 6.57, 17.595], [5.934, 4.643, 5.756], [2.359, 10.478, 5.693], [3.961, 5.355, 7.527], [3.424, 9.337, 5.271], [2.252, 0.192, 7.325], [2.692, 1.472, 5.098], [4.458, 0.77, 8.534], [8.807, 7.499, 6.418], [10.143, 7.243, 7.281], [4.354, 6.725, 5.344], [0.347, 7.728, 10.026], [9.388, 5.678, 9.18], [7.452, 4.225, 10.354], [9.003, 0.622, 8.001], [7.481, 0.161, 7.572], [2.67, 8.261, 11.35], [4.128, 4.631, 25.537], [5.278, 2.88, 25.962], [6.957, 3.655, 18.684], [2.764, 8.23, 21.837], [7.619, 1.318, 21.569], [0.289, 6.744, 20.497], [10.528, 2.89, 25.966], [2.17, 7.446, 20.112], [3.892, 5.95, 21.574], [9.909, 9.2, 14.907], [2.836, 2.888, 25.913], [3.511, 8.016, 15.587], [5.599, 4.631, 24.148], [0.325, 2.003, 19.626], [6.838, 6.015, 22.314], [5.598, 8.133, 24.146], [10.525, 9.889, 25.961], [8.454, 8.554, 21.684], [8.083, 9.887, 25.912], [8.125, 8.137, 23.954], [5.599, 1.134, 24.143], [0.636, 4.285, 13.365], [2.834, 9.885, 25.909], [1.56, 6.367, 22.329], [1.909, 1.78, 12.113], [2.878, 1.14, 23.954], [1.873, 0.827, 17.215], [2.876, 8.139, 23.949], [7.528, 2.097, 19.764], [5.276, 9.884, 25.958], [5.273, 6.382, 25.961], [9.221, 7.16, 16.894], [5.484, 4.68, 21.766], [1.464, 9.89, 24.436], [3.858, 1.154, 21.847], [8.127, 4.636, 23.956], [10.524, 6.386, 25.962], [4.066, -0.254, 18.642], [8.082, 6.39, 25.912], [7.021, 9.941, 22.406], [6.717, 2.884, 24.436], [8.327, 2.007, 16.178], [1.467, 2.89, 24.438], [4.244, 9.44, 21.494], [6.494, 2.228, 17.119], [8.128, 1.139, 23.955], [5.532, 0.918, 20.874], [8.086, 2.887, 25.913], [10.187, 3.842, 19.011], [4.126, 8.133, 25.534], [9.376, 8.136, 25.54], [8.778, 4.619, 21.938], [6.713, 6.383, 24.437], [9.38, 4.636, 25.54], [2.832, 6.388, 25.905], [4.132, 1.133, 25.537], [1.358, 3.481, 17.85], [0.384, 1.242, 21.469], [6.715, 9.885, 24.436], [0.348, 8.139, 24.15], [3.998, 3.207, 22.01], [9.3, 0.026, 21.512], [8.843, 3.346, 17.666], [2.631, 4.379, 19.971], [9.38, 1.139, 25.541], [3.772, 6.02, 19.23], [0.35, 1.142, 24.15], [2.877, 4.633, 23.952], [1.462, 6.387, 24.433], [0.283, 4.618, 21.006], [7.205, 3.549, 12.751], [0.348, 4.638, 24.148], [0.212, 0.924, 12.408], [9.892, 8.4, 20.278], [5.688, 6.439, 15.492], [8.641, 0.159, 12.238], [1.614, 9.882, 22.262], [2.281, 4.509, 21.76], [5.118, 0.714, 17.433], [9.372, 2.575, 21.915], [4.688, -0.076, 15.745], [9.123, 5.542, 12.246], [3.068, 5.122, 14.864], [1.611, 5.744, 13.631], [7.302, 8.521, 15.639], [4.789, 7.738, 19.351], [8.121, 8.064, 13.007], [0.909, 8.845, 17.078], [10.656, 5.872, 18.651], [9.01, 3.222, 14.8], [3.933, 6.19, 16.08], [9.335, 6.588, 21.971], [4.281, 9.16, 13.353], [6.655, 6.017, 12.346], [9.785, 0.811, 16.709], [5.525, 4.641, 19.816], [0.832, 6.389, 15.341], [7.592, 0.666, 14.84], [6.847, 3.144, 22.315], [5.498, 9.402, 19.838], [0.588, 9.691, 11.771], [4.07, 2.271, 18.131], [2.242, 2.025, 18.544], [8.377, 4.571, 19.984], [0.595, 6.998, 17.052], [1.515, 2.817, 22.373], [7.526, 6.578, 16.143], [0.184, 1.013, 14.177], [8.202, 9.479, 14.342], [7.104, 8.538, 20.252], [6.475, 10.269, 18.309], [9.113, 3.781, 13.046], [0.71, -0.145, 15.942], [2.51, 1.255, 20.444]]}, "run_times": ["melt and quench of 2 cells with the learned potential PET-MAD, 64 runs (186 atoms): 3,165 to 6,610 s each on 4 vCPUs (AMD EPYC, Intel Xeon).", "r²SCAN relaxation, 128 runs (186 atoms): 113 to 1,153 s each on 16 vCPUs (AMD EPYC, Intel Xeon).", "HSE06 single point, 4 runs (186 atoms): 591 to 1,228 s each on 16 vCPUs (AMD EPYC, Intel Xeon)."]}